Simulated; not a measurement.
{"formula": "Ti3SiC2", "space_group": "P6_3/mmc", "property": "the elastic constants, and the bulk, shear and Young's moduli", "method": {"name": "small strains, starting from the crystal as relaxed in r²SCAN+D4", "program": "our DFT code", "run_in": "r²SCAN+D4", "as_run": ["Our DFT code strained the relaxed crystal, in r²SCAN+D4."], "in_general": "The cell is strained slightly along each independent direction, its atoms are relaxed, and the elastic constants are read from the stresses, in the ground state's own method and magnetic order. The moduli are Hill's means for a dense polycrystal at 0 K. They say how a perfect crystal gives at first, and nothing of when it yields or breaks. Our DFT code, VASP or ABINIT gives the forces and stresses, and our own scripts fit the constants to them. Outside our DFT code they also relax the atoms, and they correct VASP's stress for its cutoff."}, "notes": ["Our DFT code strained the relaxed crystal, in r²SCAN+D4."], "structure": {"cell": {"a": 3.06, "c": 17.638}, "sites": [["Ti", "2a", 0, 0, 0], ["Ti", "4f", "1/3", "2/3", 0.1351], ["Si", "2b", 0, 0, 0.25], ["C", "4f", "1/3", "2/3", 0.5725]], "relaxed_in": "r²SCAN+D4", "starting_structure": "a measured one from the Crystallography Open Database"}, "values": {"bulk_modulus_in_GPa": 197, "shear_modulus_in_GPa": 151, "Young's_modulus_in_GPa": 361}, "notes_on_the_results": {"notes": ["Elastic constants in GPa (atoms relaxed under strains of about 2%, x along a and y in the plane of a and b): C₁₁ = 389, C₁₂ = 92.2, C₁₃ = 107, C₃₃ = 380, C₄₄ = 163.", "A polycrystal, by Hill's mean: bulk modulus 197 GPa, shear modulus 151 GPa, Young's modulus 361 GPa, Poisson's ratio 0.19.", "A scan of these strained cells with the program dftd4 found no sharp step in D4."]}, "run_times": {"this_calculation": ["Our DFT code, r²SCAN+D4 relaxation in a fixed cell for the elastic constants, 5 runs (12 atoms, 1,936 k-points): from 20 s (3 steps) to 70 s (5 steps) on 16 vCPUs, summing to 3.9 min.", "dftd4, D4 dispersion coefficients under strain (12 atoms): 1 s on 4 vCPUs (AMD EPYC).", "Together these used 62 vCPU-minutes."]}}